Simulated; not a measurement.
{"formula": "VO2", "space_group": "Pnma", "property": "relaxed structure and formation energy", "method": {"name": "r²SCAN+U (U = 1 eV on V)", "program": "dft", "known_error": "On oxides and halides with a U in our tests, it missed measured formation enthalpies by 0.03 eV per atom and volumes by 1% on average. Its competing phases and elements may have used any of our builds. Put on one zero, their energies agreed within 0.13 meV per atom in nine of ten, but about one magnetic run in fifty ended in another state."}, "notes": ["DFT took every step of the relaxation. No distortion of lower symmetry was looked for, except any that an order of spins or orbitals brings, so the crystal may be unstable against one.", "The hull is built from a list of measured and predicted phases of these elements, in the same method. Most of those were relaxed by a learned potential and then loosely by DFT, which in a few left the potential's cell as it was.", "The energies of the metals with a U, and of O₂, F₂ and Cl₂, each have a shift that is fitted to measured formation enthalpies.", "A label such as O1 counts that element's sites, in the structure's order.", "The formation energy is relative to V's fitted energy and O₂'s fitted energy.", "A real form can lie above another if it is made at high pressure or temperature. DFT can also misrank two forms, as r²SCAN puts rutile above anatase, and hcp Co above bcc.", "r²SCAN+U can choose the wrong magnetic order, or give one to a crystal that really has none.", "A U can give moments to a compound with one d electron that really has none, as it does the metal SrVO₃, and VO₂, whose ions really pair."], "caution": "Some of these results are doubtful; see the notes after them.", "structure": {"cell": {"a": 9.379, "b": 2.85, "c": 4.795}, "sites": [["V", "4c", 0.1368, 0.25, 0.0767], ["O", "4c", 0.2691, 0.25, 0.3664], ["O", "4c", 0.4735, 0.25, 0.7109]], "relaxed_in": "r²SCAN+U (U = 1 eV on V)", "before_relaxation": {"source": "a measured one from the Crystallography Open Database", "space_group": "Pnma", "cell": {"a": 9.39, "b": 2.93, "c": 4.89}, "sites": [["V", "4c", 0.143, 0.25, 0.088], ["O", "4c", 0.265, 0.25, 0.394], ["O", "4c", 0.487, 0.25, 0.727]]}}, "values": {"formation_energy_eV_per_atom": -2.384, "energy_above_hull_meV_per_atom": 81, "band_gap_eV": 0.0, "states_at_fermi_level_per_eV_per_atom": 0.07, "unenhanced_sommerfeld_coefficient_mJ_per_K2_per_mol_of_atoms": 0.17, "density_g_per_cm3": 4.3, "volume_Å3_per_atom": 10.68, "magnetic_order": "ferromagnetic", "kind_of_order_is_decided_in_this_method": true, "net_moment_μB_per_formula_unit": 1.0, "dimensions_of_bonding": 3, "is_polar": false, "nearest_neighbours_Å": {"V–O": 1.86}, "neighbours": {"V": "6 O at 1.86 to 2.06 Å [VO₆ octahedron, uneven bonds, angles 80 to 99°]", "O1": "3 V (1 at 1.86 and 2 at 1.96 Å)", "O2": "3 V (2 at 1.87 and 1 at 2.06 Å)"}, "shortest_distances_of_other_pairs_Å": {"V–V": 2.85}, "lowest_mixture_of_other_formulas": [{"formula": "V8O15", "space_group": "P-1", "share_of_atoms": 0.548, "formation_energy_eV_per_atom": -2.483, "structure_is_from": "the Materials Project"}, {"formula": "V6O13", "space_group": "C2/m", "share_of_atoms": 0.452, "formation_energy_eV_per_atom": -2.405, "structure_is_from": "the Materials Project"}], "energy_above_that_mixture_meV_per_atom": 64, "lower_form_from_a_second_start": {"space_group": "Pnma", "cell": {"a": 9.178, "b": 3.015, "c": 4.659}, "sites": [["V", "4c", 0.1357, 0.25, -0.0287], ["O", "4c", 0.2747, 0.25, 0.286], ["O", "4c", 0.4623, 0.25, 0.6968]]}}, "measured": ["Measured at an unlisted temperature: a = 9.390 Å, b = 2.930 Å and c = 4.890 Å (Evans and Mrose, American Mineralogist 40, 861, 1955; COD 9000071). The relaxed volume is 4.7% smaller. In the measured cell, the relaxed fractional coordinates put every atom within 0.15 Å of its measured place.", "Measured on VO2 (monoclinic, P21/c): band gap 0.7 eV (low-temperature semiconducting phase).", "Measured on VO2 (P21/c): band gap 0.6 eV.", "Measured on VO2 (monoclinic): band gap 0.7 eV (semiconducting phase below 68 C).", "Measured: density 4 g/cm³ (paramontroseite, orthorhombic).", "Measured on VO2 (P21/c): formation enthalpy -715.94 kJ/mol (298 K).", "Measured on VO2 (P21/c): formation enthalpy -713 kJ/mol, or -2.46 eV/atom (298 K).", "Measured on VO2 (P21/c): formation enthalpy -172 kcal/mol (298 K).", "Measured: volume 11.21 Å³/atom (diffraction)."], "notes_on_the_results": {"notes": ["The states at the Fermi level are averaged over about 0.1 eV. Its bands overlap so little that this average may be what gives it most of them, so they and the Sommerfeld coefficient are only rough.", "Through its 6 O, V shares edges with 4 V, and corners with 4 V (V–O–V 133°).", "Started from a learned potential's guess instead, DFT relaxes the crystal into another form, with space group Pnma and 10.74 Å³ per atom, which is 27 meV per atom lower. That form is ferromagnetic, with moments of up to 0.80 μB within atomic spheres.", "Neighbours in that form: V has 6 O at 1.77 to 2.05 Å [VO₆ octahedron, uneven bonds, angles 80 to 103°]. O1 has 3 V (2 at 1.92 and 1 at 1.94 Å). O2 has 3 V (1 at 1.77 and 2 at 2.05 Å). The shortest V–V distance is 2.92 Å.", "The other values and the later notes are of the crystal, and not of that form.", "The crystal lies 81 meV per atom above another structure of this formula, one from our own calculations in space group P2_1/c. That structure has a formation energy of −2.465 eV per atom and 9.8 Å³ per atom, and is listed with 12 atoms in its primitive cell. On its own mesh of k-points, that structure's gap is 0.6 eV in r²SCAN+U (a full calculation may find another magnetic order, and a gap that differs by about 1 eV).", "Another structure of this formula, a measured one (COD 3000344) in space group P2_1/c, lies 72 meV per atom below the crystal.", "Occupations of the d shells' natural orbitals, out of 1 for each spin, with U = 1 eV on V: V, majority 0.87, 0.36, 0.35, 0.33, 0.25 and minority 0.30, 0.28, 0.15 × 2, 0.12.", "The electrons with a U may settle in several states, and this is the lowest that a search found in this cell.", "It has no gap, as the valence and conduction bands overlap, by at least 0.05 eV.", "The crystal comes out as a metal with its U, which suits insulators: a U favours moments, and an order of charges or orbitals that would open a gap can be missed."]}, "run_times": {"relaxation_and_ground_state": ["r²SCAN+U single point, 27 runs (12 atoms): from 8 s (36 k-points, spin-polarised, light settings) to 39 s (216 k-points, spin-polarised, light settings) on 4 vCPUs (AMD EPYC), summing to 8.1 min.", "r²SCAN+U single point, 22 runs (spin-polarised): from 7 s (24 atoms, 80 k-points, light settings) to 41 s (12 atoms, 704 k-points) on 16 vCPUs (AMD EPYC), summing to 6.1 min.", "r²SCAN+U search for the lowest filling of the orbitals, 4 runs (12 atoms, 30 k-points, spin-polarised, light settings): 10 s to 2.8 min each on 4 vCPUs (AMD EPYC), summing to 3.8 min.", "r²SCAN+U relaxation, 4 runs (12 atoms, spin-polarised): from 15 s (140 k-points, 10 steps) to 61 s (704 k-points, 4 steps) on 16 vCPUs (AMD EPYC), summing to 2.1 min.", "r²SCAN+U single point with band energies, 6 runs (12 atoms, 704 k-points, spin-polarised): from 12 s (bands at 11 k-points) to 32 s (bands at 484 k-points) on 16 vCPUs, summing to 2.0 min.", "Together these used 3.5 vCPU-hours."]}}